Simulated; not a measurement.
{"formula": "C13H14Cl2CoN2", "space_group": "P2_1/m", "property": "refractive index and optical absorption", "method": {"name": "r²SCAN+rVV10 by independent particles, moved to HSE06's gap, without excitons, local fields, phonons or spin–orbit coupling", "program": "dft", "known_error": "We have no test on magnets, and in our tests on 54 other crystals with direct gaps over 1.2 eV, it missed the refractive index measured below the gap by 3% on average."}, "notes": ["The onsets share the error of HSE06's gap. In our tests on 44 magnetic insulators of 3d metals, HSE06 missed the measured gap, mostly an edge of absorption, by 0.7 eV on average, and was usually too wide.", "The remaining notes are on the crystal's structure and ground state.", "Without a U, the gap in r²SCAN+rVV10 of a compound with moments on an open d shell can be several times too narrow.", "r²SCAN+rVV10 can choose the wrong magnetic order, or give one to a crystal that really has none."], "caution": "Some of these results are doubtful; see the notes after them.", "values": {"refractive_index_at_long_wavelengths": 1.71, "electronic_permittivity": 2.91, "refractive_index_at_589_nm": 1.73, "refractive_index_at_589_nm_by_polarisation": {"at 38° from a": 1.64, "along b": 1.76, "at 40° from c": 1.8}, "birefringence_at_long_wavelengths": 0.151, "birefringence_at_589_nm": 0.16, "abbe_number": 35, "onset_of_direct_absorption_at_1_per_μm_eV": 4.23, "onset_above_band_gap_eV": 0.18, "onset_of_direct_absorption_at_10_per_μm_eV": 5.46, "direct_absorption_at_589_nm_per_μm": 0, "efficiency_of_an_ideal_solar_cell_0.5_μm_thick_by_direct_absorption_percent": 0.0}, "structure": {"cell": {"a": 5.021, "b": 12.782, "c": 10.266, "beta": 92.75}, "sites": [["N", "4f", 0.2558, 0.1187, 0.239], ["H", "2e", 0.0253, 0.25, 0.8379], ["H", "2e", 0.888, 0.25, 0.6767], ["H", "4f", 0.0279, 0.1475, 0.0698], ["H", "4f", 0.1821, 0.5807, 0.4476], ["H", "4f", 0.2706, 0.0043, 0.9049], ["H", "4f", 0.2903, 0.155, 0.6038], ["H", "4f", 0.4168, 0.1487, 0.7678], ["H", "4f", 0.4607, 0.0778, 0.4095], ["Co", "2e", 0.4689, 0.25, 0.2192], ["C", "2e", 0.076, 0.25, 0.7354], ["C", "4f", 0.056, 0.0954, 0.1525], ["C", "4f", 0.0695, 0.0556, 0.7253], ["C", "4f", 0.1099, 0.5101, 0.8327], ["C", "4f", 0.1415, 0.5312, 0.3631], ["C", "4f", 0.2342, 0.1512, 0.7056], ["C", "4f", 0.2967, 0.0557, 0.3427], ["Cl", "2e", 0.5558, 0.25, 0.0077], ["Cl", "2e", 0.763, 0.25, 0.3909]], "relaxed_in": "r²SCAN+rVV10", "starting_structure": "a measured one from the Crystallography Open Database"}, "ground_state": {"method": "r²SCAN+rVV10", "program": "dft", "energy_above_hull_meV_per_atom": 167, "magnetic_order": "antiferromagnetic", "kind_of_order_is_decided_in_this_method": false}, "notes_on_the_results": {"notes": ["Every transition is moved up by 2.08 eV, which makes the least direct gap 4.06 eV, as in HSE06. That is also its band gap, to within 0.02 eV.", "The transition across r²SCAN+rVV10's least direct gap, at Γ, is weak: its Kane energy 2|p|²/m is 0.01 eV, as a mean over polarisations. The first transition at that point whose mean Kane energy is 1 eV or more lies 2.28 eV higher.", "Some polarisation reaches 1 per μm at 4.06 eV, and each has done so by 4.29 eV. But they don't all reach it at once until 4.60 eV.", "Up to 11 eV, the mean ε₂, smoothed by 0.1 eV, has peaks of 0.37 at 4.7 eV and 4.0 at 7.4 eV.", "The shift exceeds the gap that it corrects, so the strength of the absorption near the edge is uncertain. Where that absorption is strong, the index is uncertain too, even at long wavelengths. In a magnet one shift for all transitions is crude, and those within an ion's own shell, which colour many such crystals, are missing. Local fields would lower the index and the absorption most for light polarised perpendicular to its chains.", "The remaining notes are on the crystal's structure and ground state.", "Its volume ends 7% smaller than in the measured structure from which it began. The calculation leaves out thermal and zero-point expansion.", "The magnetic order is undecided, since the lowest states are too close to rank with confidence."]}, "run_times": {"this_property": ["HSE06 single point with band energies (64 atoms, 12 k-points, bands at 4 k-points, spin-polarised): 91 s on 32 vCPUs (AMD EPYC).", "r²SCAN+rVV10 single point with independent-particle optics (64 atoms, 64 k-points, 274 bands, k·p interpolation between the k-points, spin-polarised): 4.8 min on 16 vCPUs (AMD EPYC).", "r²SCAN+rVV10 single point with independent-particle optics (64 atoms, 64 k-points, 1 k-point for the optics, 94 empty bands, spin-polarised): 4.6 min on 16 vCPUs (AMD EPYC).", "Together these used 3.3 vCPU-hours."]}}